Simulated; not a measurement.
{"formula": "Ga2SbAs", "space_group": "P-4m2", "property": "Seebeck coefficient against doping and temperature", "of": {"carriers": "electrons"}, "method": {"name": "Boltzmann equation at a constant relaxation time, on r²SCAN's bands with spin–orbit coupling and without rVV10", "program": "The DFT code and BoltzTraP2 26.3.1", "known_error": "In our tests on six undoped semimetals at 300 K, it had the wrong sign in four, and missed the measured coefficients by 9 to 177 μV/K. In later tests with the DFT code on ScAs and WSi₂, whose bands overlap by over 1 eV, it had the right signs, and missed their small coefficients by up to 7 μV/K. In our tests on 18 doped crystals with gaps under 1 eV in r²SCAN, it missed 76 measured coefficients by 24 μV/K in the median, and nine in ten by under 100."}, "notes": ["BoltzTraP2 interpolated the bands from 205 k-points that symmetry leaves distinct, and misses further points near the edges by about 1 meV.", "The undoped values hang on the gap, and the coefficient above all on the assumption that electrons and holes have the same relaxation time. At 300 K they hold only for a perfect crystal, since a real one's defects can outnumber so few carriers.", "Each mass is that of one parabolic band with as many electrons and the same conductivity or Seebeck coefficient. Those are of the electrons alone, and count the undoped crystal's own among them.", "The values without an axis are for grains of all orientations side by side.", "While one sign of carrier conducts, the coefficient depends on how the relaxation time changes with energy, and not on its length. The second set of values has scattering in proportion to the density of states, which in doped crystals missed measurements by more, nearly always falling short, and sometimes had the wrong sign.", "Doping only moves the Fermi level in the static crystal's bands, which is crude at 10²¹ per cm³. Phonon drag and polarons are left out, and whether the crystal can be so doped or so heated isn't calculated.", "The remaining notes are on the crystal's structure and ground state.", "The ground state's two gaps alone don't show whether spin–orbit coupling has inverted the bands.", "With spin–orbit coupling a gap in r²SCAN+rVV10 is usually too narrow, unless the bands are inverted, so it needn't be nearer the real one than the gap without."], "caution": "Some of these results are doubtful; see the notes after them.", "structure": {"cell": {"a": 4.157, "c": 5.88}, "sites": [["Ga", "2g", 0, 0.5, 0.2672], ["Sb", "1a", 0, 0, 0], ["As", "1c", 0.5, 0.5, 0.5]], "relaxed_in": "r²SCAN+rVV10", "starting_structure": "an ordered model of a disordered alloy, made by putting other elements into a structure from the Materials Project or the Crystallography Open Database and relaxing it with the learned potential PET-OMat"}, "values": {"net_doping_per_cm3": [1e+18, 1e+19, 1e+20, 1e+21], "seebeck_coefficient_microvolt_per_K": {"300 K": [-164, -114, -43, null], "600 K": [-215, -193, -86, null], "900 K": [-134, -207, -128, null]}, "seebeck_coefficient_with_scattering_by_density_of_states_microvolt_per_K": {"300 K": [-18, 29, -11, null], "600 K": [-99, -4, -20, null], "900 K": [-90, -53, -24, null]}, "seebeck_coefficient_by_axis_microvolt_per_K": {"a": {"300 K": [-162, -114, -45, null], "600 K": [-214, -194, -89, null], "900 K": [-136, -210, -131, null]}, "c": {"300 K": [-166, -113, -40, null], "600 K": [-216, -190, -80, null], "900 K": [-130, -201, -120, null]}}, "conductivity_over_relaxation_time_1e18_per_ohm_m_s": {"300 K": [0.45, 2.5, 16, null], "600 K": [0.49, 2.2, 15, null], "900 K": [1.4, 2.4, 15, null]}, "conductivity_over_relaxation_time_by_axis_1e18_per_ohm_m_s": {"a": {"300 K": [0.46, 2.5, 17, null], "600 K": [0.5, 2.2, 16, null], "900 K": [1.4, 2.4, 15, null]}, "c": {"300 K": [0.43, 2.4, 15, null], "600 K": [0.47, 2.1, 14, null], "900 K": [1.3, 2.2, 13, null]}}, "undoped_seebeck_coefficient_microvolt_per_K": {"300 K": -219, "600 K": -150, "900 K": -115}, "undoped_seebeck_coefficient_with_scattering_by_density_of_states_microvolt_per_K": {"300 K": -247, "600 K": -128, "900 K": -94}, "undoped_seebeck_coefficient_by_axis_microvolt_per_K": {"a": {"300 K": -212, "600 K": -149, "900 K": -116}, "c": {"300 K": -234, "600 K": -152, "900 K": -110}}, "undoped_conductivity_over_relaxation_time_1e18_per_ohm_m_s": {"300 K": 0.03, "600 K": 0.37, "900 K": 1.3}, "undoped_conductivity_over_relaxation_time_by_axis_1e18_per_ohm_m_s": {"a": {"300 K": 0.031, "600 K": 0.38, "900 K": 1.4}, "c": {"300 K": 0.027, "600 K": 0.35, "900 K": 1.3}}, "undoped_carriers_of_each_sign_per_cm3": {"300 K": 3.7e+16, "600 K": 1e+18, "900 K": 5e+18}, "fermi_level_above_the_conduction_band_bottom_eV": {"300 K": [0.07, 0.17, 0.36, null], "600 K": [0.02, 0.13, 0.35, null], "900 K": [0.01, 0.08, 0.32, null]}, "conductivity_mass_in_electron_masses": {"300 K": [0.062, 0.11, 0.18, null], "600 K": [0.1, 0.13, 0.18, null], "900 K": [0.14, 0.15, 0.19, null]}, "seebeck_mass_in_electron_masses": {"300 K": [0.07, 0.2, 0.31, null], "600 K": [0.15, 0.22, 0.33, null], "900 K": [0.24, 0.26, 0.35, null]}, "highest_power_factor_over_relaxation_time_1e10_W_per_m_K2_s": {"300 K": 3.4, "600 K": 12, "900 K": 29}, "doping_at_that_power_factor_per_cm3": {"300 K": 2e+19, "600 K": 3e+20, "900 K": 3e+20}, "seebeck_coefficient_at_that_power_factor_microvolt_per_K": {"300 K": -89, "600 K": -62, "900 K": -92}, "with_a_coefficient_of_at_least_100_microvolt_per_K": {"highest_power_factor_over_relaxation_time_1e10_W_per_m_K2_s": {"300 K": 3.4, "600 K": 11, "900 K": 27}, "doping_at_that_power_factor_per_cm3": {"300 K": 1e+19, "600 K": 7e+19, "900 K": 2e+20}, "seebeck_coefficient_at_that_power_factor_microvolt_per_K": {"300 K": -100, "600 K": -100, "900 K": -101}}, "gap_of_these_bands_eV": 0.14}, "ground_state": {"method": "r²SCAN+rVV10", "program": "dft", "energy_above_hull_meV_per_atom": 35, "magnetic_order": "none"}, "notes_on_the_results": {"notes": ["The undoped crystal's own electrons and holes change the coefficient by 10 μV/K or more up to 10¹⁸ per cm³ at 600 K and up to 10¹⁹ at 900 K, and the second set's often at heavier doping and lower temperature too. Those values hang on the gap, and on giving electrons and holes the same relaxation time. r²SCAN usually makes a gap too narrow. HSE06 gives these bands a gap of 0.47 eV.", "The bands have a gap of 0.14 eV, against a gap of 0.32 eV without spin–orbit coupling. A narrow gap or an overlap can change much with the method, and these results with it.", "Within 0.3 eV of their bottom, the conduction bands have minima at Γ (one valley) and at R (2 valleys, 0.12 eV higher). Valleys with a barrier of under 15 meV between them count as one.", "A null Seebeck coefficient at one doping is where the Fermi level would lie over 0.5 eV beyond the gap, which wasn't calculated.", "The highest power factor is sought among the dopings of 10¹⁷ to 10²¹ per cm³ that give the coefficient the carriers' own sign, and leave the Fermi level within 0.5 eV of the gap. At 600 and 900 K it is still rising at one of those limits. At 300, 600 and 900 K its coefficient is under 100 μV/K in size, so the carriers' own conduction of heat would leave a poor thermoelectric.", "The remaining notes are on the crystal's structure and ground state.", "In r²SCAN+rVV10, a gap as narrow as this crystal's is often half the real one, or less."]}, "run_times": {"this_property": ["r²SCAN single point, 2 runs (4 atoms): 5 s (96 k-points) and 7 s (392 k-points) on 4 vCPUs (AMD EPYC).", "r²SCAN single point with band energies, 3 runs (4 atoms, 216 k-points): from 7 s (bands at 13 k-points) to 9 s (bands at 138 k-points) on 4 vCPUs (AMD EPYC), summing to 23 s.", "r²SCAN+SOC single point with band energies, 2 runs (4 atoms, 245 k-points): 19 s (bands at 30 k-points) and 20 s (bands at 50 k-points) on 4 vCPUs (Intel Xeon).", "r²SCAN+SOC single point with band energies, 2 runs (4 atoms, 245 k-points): 9 s (bands at 81 k-points) and 11 s (bands at 80 k-points) on 16 vCPUs (AMD EPYC).", "BoltzTraP2, band interpolation and Boltzmann transport (4 atoms, 10 bands, 205 irreducible k-points): 17 s on 4 vCPUs (AMD EPYC).", "BoltzTraP2, band interpolation and search for valleys (4 atoms, 10 bands, 205 irreducible k-points): 14 s on 4 vCPUs (AMD EPYC).", "Together these used 12 vCPU-minutes."]}}